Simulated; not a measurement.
{"formula": "PbTiO3", "space_group": "Pm-3m", "property": "effective masses", "method": {"name": "r²SCAN without spin–orbit coupling or phonons, as the bare bands' conductivity masses, averaged over each edge's carriers at 300 K", "program": "The DFT code and BoltzTraP2 26.3.1", "known_error": "In our tests against HSE06 with spin–orbit coupling, r²SCAN's mean masses were 8% off for the electrons of 12 semiconductors and 13% off for the holes of nine, which were mostly too light."}, "notes": ["The distance to the next band is the least at one k-point, among the states within 0.1 eV of the edge.", "Spin–orbit coupling on its heavy atoms can change the masses markedly.", "The remaining notes are on the crystal's structure and ground state.", "A real form can lie above another if it is made at high pressure or temperature. DFT can also misrank two forms, as r²SCAN puts rutile above anatase, and hcp Co above bcc.", "The gap in r²SCAN is typically 20 to 30% too narrow, by our tests."], "caution": "The crystal's structure or ground state is in some doubt; see the notes after the results.", "values": {"electron_mass_mₑ": 0.76, "electron_density_of_states_mass_mₑ": 5.9, "effective_density_of_conduction_states_at_300_K_per_cm3": 3.6e+20, "conduction_bottom_at": "Γ", "distance_to_the_next_conduction_band_eV": 0.0, "hole_mass_mₑ": 0.49, "hole_density_of_states_mass_mₑ": 1.1, "effective_density_of_valence_states_at_300_K_per_cm3": 3e+19, "valence_top_at": "X", "distance_to_the_next_valence_band_eV": 1.01}, "structure": {"cell": {"a": 3.935}, "sites": [["Pb", "1a", 0, 0, 0], ["Ti", "1b", 0.5, 0.5, 0.5], ["O", "3c", 0, 0.5, 0.5]], "relaxed_in": "r²SCAN", "starting_structure": "a measured one from the Crystallography Open Database"}, "ground_state": {"method": "r²SCAN", "program": "dft", "energy_above_hull_meV_per_atom": 30, "magnetic_order": "none"}, "notes_on_the_results": {"notes": ["The conduction band comes within 0.02 eV of its bottom at X too.", "Three bands meet at the conduction bottom.", "The remaining notes are on the crystal's structure and ground state.", "The crystal lies 30 meV per atom above another structure of this formula, a measured one (COD 2107521) in space group P4mm."]}, "run_times": {"this_property": ["r²SCAN single point with band energies, 7 runs (5 atoms, 128 k-points): from 2 s (bands at 44 k-points) to 7 s (bands at 320 k-points) on 4 vCPUs, summing to 32 s.", "BoltzTraP2, band interpolation and Boltzmann transport (5 atoms, 6 bands, 603 irreducible k-points): 40 s on 4 vCPUs (Intel Xeon).", "Together these used 4.8 vCPU-minutes."]}}